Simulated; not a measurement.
{"formula": "GeSi", "space_group": "F-43m", "property": "a dopant's or impurity's charge states, levels and formation energy", "of": {"defect": "Re on Si's site"}, "series": ["Guests on Si's site in GeSi (F-43m)", "Re on Si's site in different crystals"], "results": {"r²SCAN": {"method": {"name": "r²SCAN supercell at one k-point, searched from several starting structures in PBEsol, corrected for its size, and set against HSE06's band edges, with the energies of the states that are stable or nearly so from a larger supercell of 128 atoms at four k-points", "program": "VASP 6.6.1 for the supercells and the alignment of the band edges, and our DFT code for the host's permittivities, gap in HSE06 and competing phases, with our own scripts for the search, the relaxations and the size correction", "known_error": "As it's run here, against 33 measured levels of 4d and 5d metals on a site (21 in Si or Ge), this method was 0.18 eV off on average, or 14% of the gap (35% at worst), and mostly too high, where guessing mid-gap is 26% off. Any that it didn't find in the gap (5) count as at its edge. That passed our mark. The tests of the method as it's run here weren't blind: the calculation, and our rules for which values count, were refined after results on those cases had been seen, though nothing was fitted to them. Formation energies were checked only for 8 interstitial 3d metals in Si, and were 0.43 eV (16%) from measured ones on average, and mostly too low.", "formation_energies": "They are VASP's, all raised by 0.06 eV, which is our DFT code's difference from it on single points at a charge of −1, each with its own elements. That is because VASP's PAW files here are lighter."}, "values": {"host_band_gap_in_HSE06_eV": 1.09, "stable_charges": [1, 0, -1], "transition_levels": [{"charges": "+1/0", "above_valence_band_eV": 0.12, "below_conduction_band_eV": 0.98}, {"charges": "0/-1", "above_valence_band_eV": 0.41, "below_conduction_band_eV": 0.68}], "formation_energy_with_fermi_level_at_valence_band_top_eV": {"+1": 4.32, "0": 4.44, "-1": 4.85, "-2": 6.31}, "formation_energy_with_fermi_level_in_mid_gap_eV": 4.3, "growth_for_these_energies": {"favours_the_defect": "most", "chemical_potentials_from_elements_at_0_K_eV": {"Re": -1.16, "Si": 0.0}, "in_equilibrium_with": ["the phases into which the crystal would decompose, in its place", "elemental Si", "solid Re₄Si₇ from the Materials Project"]}, "unpaired_electrons": {"+1": 2, "0": 1, "-1": 0}}, "bader_charges": {"method": "Bader's partition of r²SCAN's density in our DFT code, on VASP's structures and spins, in units of e. They are usually much smaller than formal charges.", "by_the_cell's_charge": {"+1": {"guest": 0.09, "atom_that_it_replaces": 0.35, "nearest_neighbours": [{"element": "Ge", "count": 4, "mean_charge": -0.27, "in_the_perfect_crystal": -0.35}]}, "0": {"guest": 0.0, "atom_that_it_replaces": 0.35, "nearest_neighbours": [{"element": "Ge", "count": 4, "mean_charge": -0.23, "in_the_perfect_crystal": -0.35}]}, "−1": {"guest": -0.09, "atom_that_it_replaces": 0.35, "nearest_neighbours": [{"element": "Ge", "count": 4, "mean_charge": -0.19, "in_the_perfect_crystal": -0.35}]}}}, "second_code": {"method": "Our DFT code repeated the stable states in r²SCAN as single points on VASP's structures and spins, with its own PAW files and its own energies of the elements. It then searched each for a lower electronic state, with the spin free and the atoms held. The structures, the band edges, any change in a larger supercell and any hydrogen-like estimate are taken from the first calculation, so those aren't checked.", "levels_above_valence_band": {"(+1/0)": {"VASP_eV": 0.12, "dft_eV": 0.13, "difference_as_percent_of_the_gap": 0.9}, "(0/−1)": {"VASP_eV": 0.41, "dft_eV": 0.42, "difference_as_percent_of_the_gap": 1.2}}, "formation_energy_from_the_elements_in_mid_gap": {"VASP_eV": 3.09, "dft_eV": 3.14, "difference_as_percent": 1.8}, "search_by_charge": {"+1": "It found no state more than 0.05 eV lower.", "0": "It found no state more than 0.05 eV lower.", "−1": "It found no state more than 0.05 eV lower."}}, "g0w0": {"method": "Our DFT code ran G₀W₀ from r²SCAN, without spin–orbit coupling, on the host's own cell, with a k-mesh of 4×4×4, and on the defect's closed shells, with the supercell's 54 sites and one k-point. A closed shell's quasiparticle gives the level with the atoms held, and our own code corrects that for the cell's size, taking its charge as a point. VASP's energy of the relaxation that follows is added where an electron leaves, and subtracted where one arrives. A level that takes several electrons at once is the mean of its steps. These levels weren't converged in the cell's size or checked against measurements, and a d or f level can depend strongly on the functional from which G₀W₀ starts.", "host's_gap_eV": 1.18, "levels": {"(0/−1)": {"r²SCAN's_level_as_percent_of_HSE06's_gap": 37, "G₀W₀'s_level_above_its_valence_band_eV": 0.45, "as_percent_of_its_gap": 38, "steps": [{"from_charge": -1, "to_charge": 0, "G₀W₀'s_level_with_the_atoms_held_eV": 0.41, "r²SCAN's_relaxation_energy_eV": 0.11, "change_in_a_larger_supercell_eV": -0.07}]}}}}, "HSE06": {"method": {"name": "HSE06 supercell at one k-point, with the atoms relaxed from where r²SCAN left them after a search in PBEsol, and corrected for its size, with r²SCAN's changes of energy in a larger supercell of 128 atoms at four k-points", "program": "Our DFT code, after the semilocal runs in VASP 6.6.1, with our own scripts for the search, the relaxations and the size correction", "known_error": "As it's run here, against 33 measured levels of 4d and 5d metals on a site (21 in Si or Ge), this method was 0.12 eV off on average, or 10% of the gap (32% at worst), and mostly too high, where guessing mid-gap is 26% off. Any that it didn't find in the gap (6) count as at its edge. That passed our mark. The tests of the method as it's run here weren't blind: the calculation, and our rules for which values count, were refined after results on those cases had been seen, though nothing was fitted to them."}, "values": {"host_band_gap_eV": 1.09, "stable_charges": [1, 0, -1], "transition_levels": [{"charges": "+1/0", "above_valence_band_eV": 0.06, "below_conduction_band_eV": 1.03}, {"charges": "0/-1", "above_valence_band_eV": 0.41, "below_conduction_band_eV": 0.68}], "capture_of_a_carrier": {"check_of_the_relaxation_energy": {"method": "r²SCAN in VASP, on its own structures, corrected for each cell's size", "in_the_first_supercell_at_one_k_point_eV": 0.14, "in_128_atoms_with_four_k_points_eV": 0.05, "note": "If the defect's level is nearly degenerate, those four can hide a real Jahn–Teller distortion, and that cell's value may itself be too low."}, "doubt": "In r²SCAN a larger supercell with four k-points makes the relaxation energy 64% lower. If the defect's level is nearly degenerate, those four can hide a real Jahn–Teller distortion, and that cell's value may itself be too low. Neither cell's value is known to be right. This capture's own is the first cell's, so it and the distance, Huang–Rhys factor, barrier and emission that go with it can't be trusted. The zero-phonon line doesn't depend on it.", "charge_before": 0, "captures": "electron", "zero_phonon_line_eV": 0.68, "relaxation_energy_eV": 0.12, "mean_phonon_energy_meV": 32, "huang_rhys_factor": null, "classical_barrier_to_nonradiative_capture_eV": null, "emission_peak_if_radiative_eV": null, "emission_width_at_300_K_eV": null}}}, "DD-RSH-CAM": {"method": {"name": "DD-RSH-CAM supercell at one k-point, with the atoms relaxed from where r²SCAN left them after a search in PBEsol, and corrected for its size, with r²SCAN's changes of energy in a larger supercell of 128 atoms at four k-points", "program": "Our DFT code, after the semilocal runs in VASP 6.6.1, with our own scripts for the search, the relaxations and the size correction", "known_error": "As it's run here, against 31 measured levels of 4d and 5d metals on a site (21 in Si or Ge), this method was 0.17 eV off on average, or 13% of the gap (32% at worst), and mostly too high, where guessing mid-gap is 25% off. Any that it didn't find in the gap (6) count as at its edge. That passed our mark. It gave no value for 2 more. The tests of the method as it's run here weren't blind: the calculation, and our rules for which values count, were refined after results on those cases had been seen, though nothing was fitted to them."}, "values": {"host_band_gap_eV": 1.01, "stable_charges": [1, 0, -1], "transition_levels": [{"charges": "+1/0", "above_valence_band_eV": 0.1, "below_conduction_band_eV": 0.91}, {"charges": "0/-1", "above_valence_band_eV": 0.38, "below_conduction_band_eV": 0.63}], "capture_of_a_carrier": {"check_of_the_relaxation_energy": {"method": "r²SCAN in VASP, on its own structures, corrected for each cell's size", "in_the_first_supercell_at_one_k_point_eV": 0.14, "in_128_atoms_with_four_k_points_eV": 0.05, "note": "If the defect's level is nearly degenerate, those four can hide a real Jahn–Teller distortion, and that cell's value may itself be too low."}, "doubt": "In r²SCAN a larger supercell with four k-points makes the relaxation energy 64% lower. If the defect's level is nearly degenerate, those four can hide a real Jahn–Teller distortion, and that cell's value may itself be too low. Neither cell's value is known to be right. This capture's own is the first cell's, so it and the distance, Huang–Rhys factor, barrier and emission that go with it can't be trusted. The zero-phonon line doesn't depend on it.", "charge_before": 0, "captures": "electron", "zero_phonon_line_eV": 0.63, "relaxation_energy_eV": 0.11, "mean_phonon_energy_meV": 30, "huang_rhys_factor": null, "classical_barrier_to_nonradiative_capture_eV": null, "emission_peak_if_radiative_eV": null, "emission_width_at_300_K_eV": null}}}}, "formation_energy_from_the_elements_in_mid_gap": {"about": "The guest comes from its element at 0 K, and any atom that it replaces returns to its own, so no compound limits their chemical potentials. The Fermi level is in the middle of HSE06's gap, and each method has its own lowest charge there. The elements have r²SCAN's structures and magnetic orders in each method, but for weak moments and moves worth under 0.05 eV, and any change that r²SCAN found in a larger supercell is added in each. Unless it's noted otherwise, the r²SCAN and rev-vdW-DF2 values are VASP's, shifted by our DFT code's difference from it on single points in r²SCAN. The HSE06 value comes from the same code and supercells as its levels, with no dispersion forces. The rev-vdW-DF2 value comes from single points in VASP on r²SCAN's structures and spins, at each charge within 0.5 eV of the lowest in r²SCAN. HSE06's and rev-vdW-DF2's formation energies haven't been checked against measurements. HSE06's value rests on elemental Re, and a hybrid is poorly suited to a metal with partly filled d bands.", "r²SCAN": {"program": "VASP, shifted towards our DFT code", "charge": -1, "energy_eV": 3.14}, "HSE06": {"program": "our DFT code", "charge": -1, "energy_eV": 3.3, "by_charge_with_fermi_level_at_valence_band_top_eV": {"+1": 3.37, "0": 3.43, "−1": 3.84}}, "rev-vdW-DF2": {"program": "VASP, shifted towards our DFT code", "charge": -1, "energy_eV": 3.24}, "agreement": {"on_the_sign": "they agree", "spread_eV": 0.16, "spread_as_percent_of_the_mean_size": 5}}, "explaining_quantities": {"about": "These are for the first supercell, and the charges that came out stable, except those whose energy is only an estimate. Each functional relaxes from the last one's structure, and stops once it's predicted to gain under 8 meV more (16 in r²SCAN, after its first step), so distances may be a few hundredths of an Å off its own minimum, or still the last one's. One k-point can split bonds that should be equal, by as much as 6% for a soft centre in a narrow gap, and so a splitting of that size doesn't show a real distortion. A guest's move off its site may be false too. Orbitals are Kohn–Sham ones at the supercell's one k-point, which misses the band edges, and count from that functional's own valence-band top with no correction for the cell's charge, so they aren't transition levels. The nearest atoms needn't all be bonded.", "host_band_edges_on_r²SCAN's_structure_with_the_mean_potentials_aligned": {"r²SCAN": {"valence_band_top_eV": 0.0, "conduction_band_bottom_eV": 0.78}, "HSE06": {"valence_band_top_eV": -0.21, "conduction_band_bottom_eV": 0.89}}, "host_static_permittivity_in_r²SCAN_principal_values": [13.0, 13.0, 13.0], "r²SCAN": {"moments_and_shares": "within VASP's atomic spheres", "nearest_atoms_of_the_replaced_atom_Å": {"Ge": [2.4, 2.4, 2.41, 2.4]}, "by_charge": {"+1": {"nearest_atoms_Å": {"Ge": [2.46, 2.46, 2.47, 2.47]}, "guest_off_its_site_Å": 0.11, "largest_move_of_a_host_atom_Å": 0.13, "the_cell's_moment_μB": 2, "moment_on_the_guest_μB": 1.74, "highest_filled_orbital": {"eV": -0.38, "percent_on_the_guest": 6}, "lowest_empty_orbital": {"eV": 0.18, "percent_on_the_guest": 76}}, "0": {"nearest_atoms_Å": {"Ge": [2.42, 2.42, 2.43, 2.43]}, "guest_off_its_site_Å": 0.09, "largest_move_of_a_host_atom_Å": 0.07, "the_cell's_moment_μB": 1, "moment_on_the_guest_μB": 0.88, "highest_filled_orbital": {"eV": -0.12, "percent_on_the_guest": 74}, "lowest_empty_orbital": {"eV": 0.34, "percent_on_the_guest": 74}}, "-1": {"no_atom_moved_in_this_functional": true, "nearest_atoms_Å": {"Ge": [2.37, 2.37, 2.38, 2.38]}, "guest_off_its_site_Å": 0.01, "largest_move_of_a_host_atom_Å": 0.04, "the_cell's_moment_μB": 0, "highest_filled_orbital": {"eV": 0.0, "percent_on_the_guest": 72}, "lowest_empty_orbital": {"eV": 1.03, "percent_on_the_guest": 41}}}}, "HSE06": {"moments_and_shares": "Hirshfeld's and Voronoi's, in our DFT code", "nearest_atoms_of_the_replaced_atom_Å": {"Ge": [2.4, 2.4, 2.41, 2.4]}, "by_charge": {"+1": {"nearest_atoms_Å": {"Ge": [2.45, 2.46, 2.47, 2.47]}, "guest_off_its_site_Å": 0.13, "largest_move_of_a_host_atom_Å": 0.13, "the_cell's_moment_μB": 2, "moment_on_the_guest_μB": 1.79, "highest_filled_orbital": {"eV": -0.45, "percent_on_the_guest": 3}, "lowest_empty_orbital": {"eV": 0.69, "percent_on_the_guest": 56}}, "0": {"no_atom_moved_in_this_functional": true, "nearest_atoms_Å": {"Ge": [2.42, 2.42, 2.43, 2.43]}, "guest_off_its_site_Å": 0.09, "largest_move_of_a_host_atom_Å": 0.07, "the_cell's_moment_μB": 1, "moment_on_the_guest_μB": 0.89, "highest_filled_orbital": {"eV": -0.38, "percent_on_the_guest": 52}, "lowest_empty_orbital": {"eV": 0.92, "percent_on_the_guest": 52}}, "-1": {"nearest_atoms_Å": {"Ge": [2.39, 2.39, 2.41, 2.41]}, "guest_off_its_site_Å": 0.02, "largest_move_of_a_host_atom_Å": 0.03, "the_cell's_moment_μB": 0, "highest_filled_orbital": {"eV": -0.14, "percent_on_the_guest": 53}, "lowest_empty_orbital": {"eV": 1.46, "percent_on_the_guest": 22}}}}, "DD-RSH-CAM": {"moments_and_shares": "Hirshfeld's and Voronoi's, in our DFT code", "nearest_atoms_of_the_replaced_atom_Å": {"Ge": [2.4, 2.4, 2.41, 2.4]}, "by_charge": {"+1": {"nearest_atoms_Å": {"Ge": [2.46, 2.46, 2.47, 2.48]}, "guest_off_its_site_Å": 0.15, "largest_move_of_a_host_atom_Å": 0.14, "the_cell's_moment_μB": 2, "moment_on_the_guest_μB": 1.88, "highest_filled_orbital": {"eV": -0.43, "percent_on_the_guest": 4}, "lowest_empty_orbital": {"eV": 0.72, "percent_on_the_guest": 53}}, "0": {"nearest_atoms_Å": {"Ge": [2.41, 2.41, 2.43, 2.43]}, "guest_off_its_site_Å": 0.11, "largest_move_of_a_host_atom_Å": 0.08, "the_cell's_moment_μB": 1, "moment_on_the_guest_μB": 0.94, "highest_filled_orbital": {"eV": -0.38, "percent_on_the_guest": 46}, "lowest_empty_orbital": {"eV": 0.88, "percent_on_the_guest": 50}}, "-1": {"nearest_atoms_Å": {"Ge": [2.38, 2.38, 2.4, 2.41]}, "guest_off_its_site_Å": 0.02, "largest_move_of_a_host_atom_Å": 0.03, "the_cell's_moment_μB": 0, "highest_filled_orbital": {"eV": -0.23, "percent_on_the_guest": 51}, "lowest_empty_orbital": {"eV": 1.39, "percent_on_the_guest": 21}}}}}, "structure": {"host": {"relaxed_in": "r²SCAN", "relaxed_by": "our DFT code", "cell": {"a": 5.547}, "sites": [["Ge", "4a", 0, 0, 0], ["Si", "4c", 0.25, 0.25, 0.25]], "starting_structure": "a calculated one from the Materials Project"}, "defect_in_r²SCAN": {"supercell_vectors_Å": [[-8.32, 0.0, 8.32], [0.0, 8.32, 8.32], [-8.32, 8.32, 0.0]], "the_16_nearest_atoms_from_the_guest_by_charge_Å": {"+1": [["Ge", -1.45, 1.34, 1.47], ["Ge", 1.47, 1.34, -1.45], ["Ge", -1.37, -1.53, -1.37], ["Ge", 1.39, -1.51, 1.38], ["Si", -2.79, 2.69, -0.02], ["Si", -0.01, 2.69, -2.79], ["Si", 0.04, 2.69, 2.81], ["Si", 2.82, 2.69, 0.04], ["Si", -2.77, -0.11, -2.77], ["Si", 2.79, -0.11, 2.79], ["Si", -2.79, -0.15, 2.81], ["Si", 2.81, -0.15, -2.79], ["Si", 0.05, -2.89, -2.77], ["Si", -2.77, -2.89, 0.05], ["Si", -0.01, -2.89, 2.78], ["Si", 2.79, -2.88, -0.02]], "0": [["Ge", -1.43, 1.32, 1.43], ["Ge", 1.44, 1.32, -1.43], ["Ge", -1.35, -1.48, -1.37], ["Ge", 1.36, -1.47, 1.37], ["Si", 0.0, 2.7, -2.78], ["Si", 0.02, 2.7, 2.79], ["Si", -2.79, 2.71, 0.0], ["Si", 2.8, 2.7, 0.01], ["Si", -2.77, -0.09, -2.77], ["Si", 2.78, -0.1, 2.77], ["Si", -2.78, -0.12, 2.79], ["Si", 2.8, -0.12, -2.79], ["Si", -2.76, -2.86, 0.01], ["Si", 2.77, -2.86, -0.01], ["Si", 0.0, -2.87, 2.78], ["Si", 0.02, -2.87, -2.77]], "-1": [["Ge", 1.35, 1.38, -1.37], ["Ge", -1.37, 1.39, 1.35], ["Ge", -1.38, -1.36, -1.38], ["Ge", 1.38, -1.37, 1.38], ["Si", -2.77, 0.0, 2.76], ["Si", 2.76, 0.0, -2.77], ["Si", 2.77, -2.76, 0.0], ["Si", 0.0, -2.77, 2.77], ["Si", -2.78, -2.76, -0.01], ["Si", 0.0, 2.78, 2.76], ["Si", -0.01, -2.76, -2.78], ["Si", 2.76, 2.78, 0.0], ["Si", 2.78, -0.02, 2.78], ["Si", 0.0, 2.78, -2.78], ["Si", -2.78, 2.78, -0.01], ["Si", -2.79, -0.02, -2.78]]}}}, "notes": {"on all the methods": ["Charges from +3 to −3 were calculated, in a supercell of 54 atoms whose images lie 11.8 Å apart. There, at one mean-value k-point, away from Γ, VASP relaxed 66 defect structures with PBEsol, and then, with r²SCAN, the best at each charge that the defect held. A relaxation stops, often at its first step in the second functional, once it is predicted to gain under 4 meV more in the first or 8 meV in the second (16 after its first step), and that gain is counted. One that runs out of steps may have up to 50 meV left. The size correction (after Kumagai and Oba) uses a static permittivity of 13.0. Of the structures in PBEsol, 24 began from random distortions, at charges of +1, 0, −1 and −2, and one of these came to no usable end. Where PBEsol left other forms near the best there, the lowest few were relaxed in r²SCAN too. Last, four in PBEsol began from the best structure of a nearby charge. That stage found no clearly lower state that is counted.", "Only the nearest neighbours are listed, so longer bonds may be left out.", "Every value leaves out spin–orbit coupling, which in r²SCAN narrows the host's gap by 0.06 eV (7%). It is strong in the 5d shell of Re, so any level or spin that involves that shell is less sure.", "The host was relaxed with its symmetry kept. On a coarser k-mesh that both codes took, VASP's gap with the supercell's PAW files differs from our DFT code's in HSE06 by +0.009 eV (+0.9%), and in DD-RSH-CAM by +0.058 eV (+5.8%). The conduction-band bottom is set by our DFT code's gap, so depths below it from VASP's cells would change by as much against VASP's own.", "DD-RSH-CAM's share of exact exchange comes from the electronic permittivity in r²SCAN, and wasn't made self-consistent. Fitted to the screening in the random-phase approximation on r²SCAN's bands, its inverse range is 1.22 Å⁻¹.", "The search can still miss a lower structure. In 91 settled defects of a random sample, twelve further random starting structures at each charge that they held lowered the least energy at some Fermi level by over 0.1 eV in 11, in r²SCAN's first supercell. The median of those falls was 0.4 eV (17% of the gap), and the largest 1.9 eV. Counting unstable charges too, 27 of 424 states fell by over 0.1 eV. This record's values include no such further random structures.", "To scale any error here, 0.1 eV is 9.1% of this crystal's gap in HSE06. The tests and other runs of ours that the methods' notes cite mostly used earlier builds of the programs."], "on r²SCAN": ["Aligned by the mean electrostatic potential, HSE06's valence-band top lies 0.21 eV below r²SCAN's, and its conduction-band bottom 0.11 eV above r²SCAN's, whose gap is 0.78 eV with the supercell's settings. Unless it is said below, a deep level stays put while those edges move, so its depth changes by that edge's shift.", "With r²SCAN, VASP also relaxed the states that are stable or nearly so in a larger supercell, of 128 atoms whose images lie 15.7 Å apart, and corrected them likewise. That changed their energies by +0.06 eV at +1, +0.10 eV at 0, +0.12 eV at 0 with the hole trapped and +0.03 eV at −1. In that cell they and the perfect crystal were last relaxed with four k-points in place of one, which by itself changed their energies by up to 0.08 eV, except that a state with a trapped or a widely spread carrier kept one, and takes that change from a state without it. The results include those changes, while the structures and the relaxation that follows a capture are the first cell's. Any other charge takes the change of the nearest one that was repeated without a trapped carrier. Counting from the valence-band top, the first cell alone gave (+1/0) at 0.07 eV; (0/−1) at 0.48 eV.", "At a charge of +1, with two unpaired electrons and 84% of the atoms' spin on one Re, it has 4 Ge at 2.47 Å, where Si had 4 Ge at 2.40 Å. At a charge of 0, with one unpaired electron and 83% of the atoms' spin on one Re, it has 4 Ge at 2.43 Å, where Si had 4 Ge at 2.40 Å. At a charge of −1, it has 4 Ge at 2.38 Å, where Si had 4 Ge at 2.40 Å.", "These energies put the crystal 14 meV per atom above its competing phases of other formulas, which is within the functional's error, so it is taken as level with them, which narrows the chemical potentials' range or fixes them.", "At a charge of 0 the defect can capture an electron from the conduction-band bottom, which frees 0.68 eV. The atoms then move, by 2.0 amu^½ Å in mass-weighted distance, and give 0.14 eV to phonons. By the forces that set off that motion, the phonons' mean energy is 31 meV. Any error in HSE06's gap passes into these energies. This isn't the light of a transition within Re's own d or f shells, which wasn't calculated. In our tests of an earlier version of this method in GaN, emission peaks were 0.15 to 0.9 eV too low, or 4 to 26% of its gap. In r²SCAN a larger supercell with four k-points makes the relaxation energy 64% lower. If the defect's level is nearly degenerate, those four can hide a real Jahn–Teller distortion, and that cell's value may itself be too low. Neither cell's value is known to be right. This capture's own is the first cell's, so it and the distance, Huang–Rhys factor, barrier and emission that go with it can't be trusted. The zero-phonon line doesn't depend on it.", "Where Re has a partly filled d or f shell, its levels are less sure, since r²SCAN misplaces such a shell.", "With the Fermi level at the valence-band top, the formation energy is 5.84 eV at a charge of +2 and 8.15 eV at −3. By these runs those charges are never stable, and in a larger cell the defect may not keep them.", "The level (+1/0) lies inside r²SCAN's own valence band, and would leave the gap if it moved with that edge to HSE06's.", "The chemical potentials rest on energies at 0 K in r²SCAN, by our DFT code, of the elements, the host and any competing phases, each relaxed within its symmetry and searched for lower magnetic states in small cells. Those phases were picked from lists of known and predicted crystals by earlier calculations and learned potentials' estimates, so one may have been missed. Unmeasured cells that seem to be only the host with a little of the guest weren't counted."], "on HSE06": ["Our DFT code then relaxed the perfect cell and seven of the defect's structures in HSE06, on the same lattice. The perfect cell's atoms hardly moved. The valence-band top is the perfect cell's highest level, moved by HSE06's step from its k-point to the true top, and the gap of 1.1 eV is HSE06's by our DFT code.", "At each structure's end our DFT code searched for a lower electronic state, with the net spin free. The atoms were held in that search, so it can miss a state that is lower only once they have moved. For the states that count it found none more than 0.03 eV lower.", "With r²SCAN, VASP also relaxed the states that are stable or nearly so in a larger supercell, of 128 atoms whose images lie 15.7 Å apart, and corrected them likewise. That changed their energies by +0.06 eV at +1, +0.10 eV at 0 and +0.03 eV at −1. In that cell they and the perfect crystal were last relaxed with four k-points in place of one, which by itself changed their energies by up to 0.08 eV, except that a state with a trapped or a widely spread carrier kept one, and takes that change from a state without it. HSE06 wasn't run in that cell, and its energies at those charges are given the same changes. Any other charge takes the change of the nearest one that was repeated without a trapped carrier. Where its own hole is spread and not trapped, that state takes the change of the one without it.", "As the Fermi level rises through the gap, the defect's charge goes from +1 to 0, then −1. (+1/0) lies 0.06 eV above the valence-band top and 1.03 eV below the conduction-band bottom. (0/−1) lies 0.41 eV above the valence-band top and 0.68 eV below the conduction-band bottom.", "Counting from the valence-band top, the study from r²SCAN's energies, in the same gap, has (+1/0) at 0.12 eV; (0/−1) at 0.41 eV.", "At a charge of +1, with two unpaired electrons and 87% of the atoms' spin on one Re, it has 4 Ge at 2.46 Å, where Si had 4 Ge at 2.40 Å. At a charge of 0, with one unpaired electron and 84% of the atoms' spin on one Re, it has 4 Ge at 2.43 Å, where Si had 4 Ge at 2.40 Å. At a charge of −1, it has 4 Ge at 2.40 Å, where Si had 4 Ge at 2.40 Å.", "The defect's own relaxation in HSE06 gained 0.03 eV at +2, 0.01 eV at +1, 0.00 eV at 0, 0.01 eV at −1, 0.01 eV at −2 and 0.02 eV at −3.", "At a charge of 0 the defect can capture an electron from the conduction-band bottom, which frees 0.68 eV. The atoms then move, by 1.5 amu^½ Å in mass-weighted distance, and give 0.12 eV to phonons. By the forces that set off that motion, the phonons' mean energy is 32 meV. Any error in HSE06's gap passes into these energies. This isn't the light of a transition within Re's own d or f shells, which wasn't calculated. This hybrid's light, as it's calculated here, wasn't checked against measurement. In r²SCAN a larger supercell with four k-points makes the relaxation energy 64% lower. If the defect's level is nearly degenerate, those four can hide a real Jahn–Teller distortion, and that cell's value may itself be too low. Neither cell's value is known to be right. This capture's own is the first cell's, so it and the distance, Huang–Rhys factor, barrier and emission that go with it can't be trusted. The zero-phonon line doesn't depend on it.", "Where Re has a partly filled d or f shell, its levels are less sure, since its starting structures and spins come from semilocal functionals, and a hybrid too can misplace such a shell.", "The level (+1/0) lies so near the valence-band top that the charge +1 may not be stable."], "on DD-RSH-CAM": ["Our DFT code then relaxed the perfect cell and seven of the defect's structures in DD-RSH-CAM, on the same lattice. The perfect cell's atoms hardly moved. The valence-band top is the perfect cell's highest level, moved by DD-RSH-CAM's step from its k-point to the true top, and the gap of 1.0 eV is DD-RSH-CAM's by our DFT code. DD-RSH-CAM's share of exact exchange falls from 100% at short range to 8% at long range, which is the inverse of the crystal's electronic permittivity, and is half way between at 0.4 Å.", "At each structure's end our DFT code searched for a lower electronic state, with the net spin free. The atoms were held in that search, so it can miss a state that is lower only once they have moved. For the states that count it found none more than 0.03 eV lower.", "With r²SCAN, VASP also relaxed the states that are stable or nearly so in a larger supercell, of 128 atoms whose images lie 15.7 Å apart, and corrected them likewise. That changed their energies by +0.06 eV at +1, +0.10 eV at 0 and +0.03 eV at −1. In that cell they and the perfect crystal were last relaxed with four k-points in place of one, which by itself changed their energies by up to 0.08 eV, except that a state with a trapped or a widely spread carrier kept one, and takes that change from a state without it. DD-RSH-CAM wasn't run in that cell, and its energies at those charges are given the same changes. Any other charge takes the change of the nearest one that was repeated without a trapped carrier. Where its own hole is spread and not trapped, that state takes the change of the one without it.", "As the Fermi level rises through the gap, the defect's charge goes from +1 to 0, then −1. (+1/0) lies 0.10 eV above the valence-band top and 0.91 eV below the conduction-band bottom. (0/−1) lies 0.38 eV above the valence-band top and 0.63 eV below the conduction-band bottom.", "Counting from the valence-band top, the study from r²SCAN's energies, in HSE06's gap of 1.1 eV, has (+1/0) at 0.12 eV; (0/−1) at 0.41 eV. That puts (+1/0) 0.98 eV and (0/−1) 0.68 eV below HSE06's conduction-band bottom.", "At a charge of +1, with two unpaired electrons and 89% of the atoms' spin on one Re, it has 4 Ge at 2.47 Å, where Si had 4 Ge at 2.40 Å. At a charge of 0, with one unpaired electron and 86% of the atoms' spin on one Re, it has 4 Ge at 2.42 Å, where Si had 4 Ge at 2.40 Å. At a charge of −1, it has 4 Ge at 2.39 Å, where Si had 4 Ge at 2.40 Å.", "The defect's own relaxation in DD-RSH-CAM gained 0.03 eV at +2, 0.01 eV at +1, 0.00 eV at 0, 0.01 eV at −1, 0.00 eV at −2 and 0.03 eV at −3.", "At a charge of 0 the defect can capture an electron from the conduction-band bottom, which frees 0.63 eV. The atoms then move, by 1.7 amu^½ Å in mass-weighted distance, and give 0.11 eV to phonons. By the forces that set off that motion, the phonons' mean energy is 30 meV. Any error in DD-RSH-CAM's gap passes into these energies. This isn't the light of a transition within Re's own d or f shells, which wasn't calculated. This hybrid's light, as it's calculated here, wasn't checked against measurement. In r²SCAN a larger supercell with four k-points makes the relaxation energy 64% lower. If the defect's level is nearly degenerate, those four can hide a real Jahn–Teller distortion, and that cell's value may itself be too low. Neither cell's value is known to be right. This capture's own is the first cell's, so it and the distance, Huang–Rhys factor, barrier and emission that go with it can't be trusted. The zero-phonon line doesn't depend on it.", "Where Re has a partly filled d or f shell, its levels are less sure, since its starting structures and spins come from semilocal functionals, and a hybrid too can misplace such a shell.", "The level (+1/0) lies so near the valence-band top that the charge +1 may not be stable."]}, "run_times": ["HSE06 single point, with a search for lower states, in our DFT code, 2 runs (54 atoms): 12 to 15 s each on one H200.", "HSE06 relaxation, with a search for lower states, in our DFT code, 8 runs (54 atoms): 13 to 25 s each on one H200.", "HSE06 band edges of the host in our DFT code (2 atoms): 5 s on 16 vCPUs (AMD EPYC).", "DD-RSH-CAM single point, with a search for lower states, in our DFT code, 2 runs (54 atoms): 16 to 20 s each on one H200.", "DD-RSH-CAM relaxation, with a search for lower states, in our DFT code (54 atoms): 13 s on one H100.", "DD-RSH-CAM band edges of the host in our DFT code (2 atoms): 7 s on 16 vCPUs (AMD EPYC).", "DD-RSH-CAM relaxation, with a search for lower states, in our DFT code, 7 runs (54 atoms): 23 to 45 s each on one H200.", "HSE06 single point of a reference in our DFT code, 2 runs (2 atoms): 7 to 20 s each on 8 vCPUs (AMD EPYC).", "r²SCAN single point, with a search for lower states, in our DFT code, 4 runs (54 atoms): 32 to 102 s each on 8 vCPUs (AMD EPYC).", "r²SCAN single point of a reference in our DFT code, 2 runs (2 atoms): 2 to 13 s each on 8 vCPUs (AMD EPYC, Intel Xeon).", "G₀W₀ of the host in our DFT code (2 atoms): 8 s on 16 vCPUs (AMD EPYC).", "G₀W₀ of a doped supercell in our DFT code (54 atoms): 68 s on 16 vCPUs (AMD EPYC)."]}